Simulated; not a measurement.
{"formula": "Fe3Ni2Ir4", "space_group": "C2/m", "property": "electric field gradients and quadrupole couplings", "method": {"name": "r²SCAN", "program": "our DFT code", "known_error": "These runs use our DFT code's usual PAW data, as the ground state did."}, "notes": ["The gradients are for atoms at rest. Vzz is the tensor's principal value of largest size. A coupling is the size of eQVzz/h, for the isotope's tabulated quadrupole moment Q (Stone, IAEA, INDC(NDS)-0833, 2021). A site's number counts its element's sites in the structure's order.", "Spin–orbit coupling is left out, which can move the gradients at and beside Ir. In our tests it moved some heavy elements' by next to nothing, and Bi's in Bi₂Se₃ by over half.", "The gradients are those of the magnetic state, whose order, uneven filling of the orbitals or slight distortion can give a site a gradient or an asymmetry that the structure's symmetry forbids. Where it makes a site's atoms differ, the largest is given. An NQR line leaves out the hyperfine field of that order, which would split it.", "The remaining notes are on the crystal's structure and ground state.", "r²SCAN puts the magnetic metals Cr, Fe and Co too low in energy beside many of their compounds, so one that has been made can seem unstable, most of all where that element is among its competing phases.", "r²SCAN can give a metal moments that are too large, or that the real one lacks, and can choose the wrong order."], "caution": "Some of these results are doubtful; see the notes after them.", "structure": {"cell": {"a": 13.576, "b": 2.69, "c": 7, "beta": 115.26}, "sites": [["Fe", "2a", 0, 0, 0], ["Fe", "4i", 0.1464, 0, 0.671], ["Ni", "4i", 0.3308, 0, 0.0086], ["Ir", "4i", 0.1893, 0, 0.3239], ["Ir", "4i", 0.4809, 0, 0.6722]], "relaxed_in": "r²SCAN", "starting_structure": "a calculated one from the Alexandria database"}, "values": {"sites": {"Fe1": {"Vzz_1e21_V_per_m2": 3.76, "asymmetry": 0.79}, "Fe2": {"Vzz_1e21_V_per_m2": -1.71, "asymmetry": 0.57}, "Ni": {"Vzz_1e21_V_per_m2": 2.71, "asymmetry": 0.65, "isotope": "61Ni", "quadrupole_coupling_size_MHz": 10.6, "highest_NQR_line_MHz": 5.66}, "Ir1": {"Vzz_1e21_V_per_m2": 2.54, "asymmetry": 0.88, "Vzz_axis": "towards a neighbouring Fe", "isotope": "191Ir", "quadrupole_coupling_size_MHz": 50.1, "highest_NQR_line_MHz": 28.1}, "Ir2": {"Vzz_1e21_V_per_m2": 8.47, "asymmetry": 0.84, "Vzz_axis": "at 14° to its shortest bond (to Ni)", "isotope": "191Ir", "quadrupole_coupling_size_MHz": 167, "highest_NQR_line_MHz": 92.8}}}, "ground_state": {"method": "r²SCAN", "program": "our DFT code", "energy_above_hull_meV_per_atom": 102, "magnetic_order": "antiferromagnetic"}, "notes_on_the_results": {"notes": ["At Ir1, a coarser mesh of k-points changes the gradient by 5%.", "By Löwdin's projections in our DFT code, Ir1's d orbitals hold 8.00 electrons, and dxy + dx²−y² − (dxz + dyz)/2 − dz² is −0.08, with z along the axis of Vzz; Ir2's d orbitals hold 8.04 electrons, and dxy + dx²−y² − (dxz + dyz)/2 − dz² is −0.03, with z along the axis of Vzz. These counts move charge from anions to cations, so they compare only between sites with like neighbours, and to about 0.03 electron. A positive imbalance makes Vzz more positive, but uneven p orbitals, which aren't counted, often outweigh it.", "The gradient at Ir1 and Ir2 is less sure than the known error says.", "The gradient at Ni is less sure than the known error says. In our repeats of gradients over 0.3 × 10²¹ V/m² that passed our other checks, our DFT code's and VASP's sizes differed by over a quarter at 17 of 48 sites of Ni, against 4% of the sites of most other elements.", "At Fe1, Fe2 and Ni, a coarser mesh of k-points may change the gradient by up to a quarter, or by 0.04 × 10²¹ V/m² where it is small.", "Where the asymmetry is near 1, Vzz's sign and axis say little."]}, "run_times": {"this_property": ["Our DFT code, r²SCAN single point with electric field gradients (18 atoms, 900 k-points, spin-polarised): 7.2 min on 16 vCPUs (Intel Xeon).", "Our DFT code, r²SCAN single point with electric field gradients on a coarser k-mesh as a check (18 atoms, 432 k-points, spin-polarised): 3.2 min on 16 vCPUs (Intel Xeon).", "Our DFT code, r²SCAN single point (18 atoms, 432 k-points, spin-polarised): 2.0 min on 16 vCPUs (AMD EPYC).", "Together these used 3.3 vCPU-hours."]}}